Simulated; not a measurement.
{"formula": "Fe2PdAu", "space_group": "P4/mmm", "property": "magnetic ground state among collinear orders", "method": {"name": "r²SCAN", "program": "dft", "known_error": "On metals of V to Ni other than oxides and halides in our tests, it told rightly whether a magnet has a net moment or is an antiferromagnet in 82 of 96, made strong magnets' net moments 14% too large on average, and gave moments to 13 of 22 that have no magnetic order. Its competing phases and elements may have used any of our builds. Put on one zero, their energies agreed within 0.13 meV per atom in nine of ten, but about one magnetic run in fifty ended in another state."}, "notes": ["The moments are spins alone, and a site's is that within a sphere whose radius is about 0.4 of its atom's shortest bond.", "The values with spin–orbit coupling rest on a further run, with no atom moved and the spins started along c. All the others leave it out.", "Moments that are too large can reverse the polarisation's sign, as they do in iron.", "r²SCAN puts the magnetic metals Cr, Fe and Co too low in energy beside many of their compounds, so one that has been made can seem unstable, most of all where that element is among its competing phases.", "In our tests r²SCAN made most magnetic metals' net moments too large, a few by over half. A weak moment can be several times too large, and even a large one may not be real."], "caution": "Some of these results are doubtful; see the notes after them.", "structure": {"cell": {"a": 3.831, "c": 3.898}, "sites": [["Fe", "2e", 0, 0.5, 0.5], ["Pd", "1a", 0, 0, 0], ["Au", "1c", 0.5, 0.5, 0]], "relaxed_in": "r²SCAN", "starting_structure": "a calculated one from the Alexandria database"}, "values": {"magnetic_order": "ferromagnetic", "kind_of_order_is_decided_in_this_method": true, "net_moment_μB_per_formula_unit": 6.65, "magnetisation_T": 1.35, "site_moments_μB": {"Fe": 3.23, "Pd": 0.3, "Au": 0.14}, "spin_polarisation_at_fermi_level_percent": -66, "with_spin_orbit": {"sizes_of_spin_moments_μB": {"Fe": 3.24, "Pd": 0.3}, "net_spin_moment_μB_per_formula_unit": 6.65}, "without_it_on_the_same_k_points": {"sizes_of_spin_moments_μB": {"Fe": 3.24, "Pd": 0.3}, "net_spin_moment_μB_per_formula_unit": 6.65}, "list_of_orders": [{"order": "parallel spins", "energy_meV_per_magnetic_atom": 0}, {"order": "spins opposed in none of the Fe–Fe pairs at 2.71 Å, none at 3.83 Å and half at 3.91 Å", "energy_meV_per_magnetic_atom": 44}, {"order": "spins opposed in none of the Fe–Fe pairs at 2.71 Å, none at 3.83 Å and all at 3.91 Å", "energy_meV_per_magnetic_atom": 81}, {"order": "spins opposed in half of the Fe–Fe pairs at 2.71 Å, all at 3.83 Å and none at 3.91 Å", "energy_meV_per_magnetic_atom": 190}, {"order": "spins opposed in all of the Fe–Fe pairs at 2.71 Å, none at 3.83 Å and all at 3.91 Å", "energy_meV_per_magnetic_atom": 253}]}, "ground_state": {"method": "r²SCAN", "program": "dft", "energy_above_hull_meV_per_atom": 51}, "notes_on_the_results": {"notes": ["By their coarse meshes of k-points, the list's energies can be several meV off.", "The polarisation is averaged over about 0.1 eV, and is negative since it favours the minority spin.", "This is the lowest state found from 11 collinear starts. The list's distances and energies, per Fe, are from rougher runs with fewer k-points, on the structure relaxed from parallel spins. With the two compared states relaxed and with the full k-points, the best other state of short period (spins opposed in none of the pairs at 2.71 Å, none at 3.83 Å and all at 3.91 Å) lies 77 meV per Fe higher. An order that turns over less often, as with two layers up and two down, or unevenly, as with one spin in four, lies closer to parallel spins, at +40 meV per Fe with the full k-points, but isn't counted as the best other state. The list leaves out further states, from +194 up."]}}